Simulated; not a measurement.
{"formula": "Sc2Mg2Au3", "space_group": "R-3m", "property": "plasma frequency and Fermi velocity", "method": {"name": "r²SCAN", "program": "The DFT code and BoltzTraP2 26.3.1", "known_error": "In our tests on 28 metals, its plasma frequencies missed the measured ones by 13% in the median and were mostly too high, most of all in the magnets Fe and FeSn, at 1.7 and 2.6 times the measured."}, "notes": ["BoltzTraP2 interpolated the bands from 396 irreducible k-points. The sums over the Fermi surface are at 300 K, without spin–orbit coupling. The plasma frequency is Drude's, unscreened. All electrons are taken to have one mean free path λ, which isn't calculated. Correlations that make electrons heavier are left out."], "values": {"plasma_frequency_eV": 3.35, "rms_fermi_velocity_1e5_m_per_s": 3.86, "resistivity_times_mean_free_path_1e-16_ohm_m2": 18.0, "lowest_plasma_frequency_eV": 3.24, "highest_plasma_frequency_eV": 3.4, "resistivity_times_mean_free_path_along_best_axis_1e-16_ohm_m2": 17.8, "resistivity_times_mean_free_path_along_worst_axis_1e-16_ohm_m2": 18.5}, "structure": {"cell": {"a": 4.604, "c": 23.401}, "sites": [["Sc", "6c", 0, 0, 0.1232], ["Mg", "6c", 0, 0, 0.3718], ["Au", "3a", 0, 0, 0], ["Au", "6c", 0, 0, 0.2434]], "relaxed_in": "r²SCAN", "starting_structure": "a calculated one from the Alexandria database"}, "ground_state": {"method": "r²SCAN", "program": "dft", "energy_above_hull_meV_per_atom": 94, "magnetic_order": "none"}, "notes_on_the_results": {"notes": ["The plasma frequency is 3.40 eV in the ab plane and 3.24 along c, with a root mean square of 3.35. On their own k-mesh, these sums have 0.59 states per eV and atom at the Fermi level.", "The resistivity times λ is 17.8 × 10⁻¹⁶ Ω m² in the ab plane and 18.5 along c, with a harmonic mean of 18.0."]}, "run_times": {"this_property": ["r²SCAN single point with band energies, 2 runs (7 atoms, 392 k-points): 20 s (bands at 58 k-points) and 31 s (bands at 144 k-points) on 4 vCPUs (Intel Xeon).", "r²SCAN single point with band energies, 3 runs (7 atoms, 392 k-points): from 6 s (bands at 396 k-points) to 23 s (bands at 320 k-points) on 16 vCPUs, summing to 41 s.", "BoltzTraP2, band interpolation and Boltzmann transport, 3 runs (7 atoms, 4 bands): from 4 s (144 irreducible k-points) to 7 s (396 irreducible k-points) on 4 vCPUs (AMD EPYC), summing to 16 s.", "Together these used 15 vCPU-minutes."]}}